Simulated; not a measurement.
{"formula": "HfPd6Ga", "space_group": "P4/mmm", "property": "electric field gradients and quadrupole couplings", "method": {"name": "r²SCAN", "program": "our DFT code", "known_error": "In our tests on 74 crystals, 83 quadrupole couplings of various elements lay typically 10% from the measured ones, and within 25% four times in five, though small ones can be far off."}, "notes": ["The gradients are for atoms at rest. Vzz is the tensor's principal value of largest size. A coupling is the size of eQVzz/h, for the isotope's tabulated quadrupole moment Q (Stone, IAEA, INDC(NDS)-0833, 2021). A site's number counts its element's sites in the structure's order.", "Spin–orbit coupling is left out, which can move the gradients at and beside Hf. In our tests it moved some heavy elements' by next to nothing, and Bi's in Bi₂Se₃ by over half."], "caution": "Some of these results are doubtful; see the notes after them.", "values": {"sites": {"Hf": {"Vzz_1e21_V_per_m2": -0.35, "asymmetry": 0.0, "isotope": "177Hf", "quadrupole_coupling_size_MHz": 28.3, "highest_NQR_line_MHz": 6.07}, "Pd1": {"Vzz_1e21_V_per_m2": -10.8, "asymmetry": 0.0, "isotope": "105Pd", "quadrupole_coupling_size_MHz": 172, "highest_NQR_line_MHz": 51.6}, "Pd2": {"Vzz_1e21_V_per_m2": -6.0, "asymmetry": 0.0, "isotope": "105Pd", "quadrupole_coupling_size_MHz": 95.7, "highest_NQR_line_MHz": 28.7}, "Pd3": {"Vzz_1e21_V_per_m2": -8.49, "asymmetry": 0.01, "isotope": "105Pd", "quadrupole_coupling_size_MHz": 136, "highest_NQR_line_MHz": 40.7}, "Ga": {"Vzz_1e21_V_per_m2": 0.17, "asymmetry": 0.0, "Vzz_axis": "along c", "isotope": "69Ga", "quadrupole_coupling_size_MHz": 0.685, "highest_NQR_line_MHz": 0.342}}}, "structure": {"cell": {"a": 3.958, "c": 7.783}, "sites": [["Hf", "1a", 0, 0, 0], ["Pd", "1c", 0.5, 0.5, 0], ["Pd", "1d", 0.5, 0.5, 0.5], ["Pd", "4i", 0, 0.5, 0.2546], ["Ga", "1b", 0, 0, 0.5]], "relaxed_in": "r²SCAN", "starting_structure": "a guess, made by putting other elements into another crystal's structure, and relaxing or resizing it with learned potentials"}, "ground_state": {"method": "r²SCAN", "program": "our DFT code", "energy_above_hull_meV_per_atom": 1, "magnetic_order": "none"}, "notes_on_the_results": {"notes": ["At Ga, a coarser mesh of k-points changes the gradient by 21%.", "By Löwdin's projections, Ga's p orbital along the axis of Vzz holds 0.70 electrons, and the two across it 0.67 each on average. These counts move charge from anions to cations, so they compare only between sites with like neighbours, and to about 0.03 electron. In our tests an imbalance of under 0.2 electron followed the gradient poorly.", "The gradient at Pd1, Pd2 and Pd3 is what is left of large parts that cancel. In our repeats of gradients over 0.3 × 10²¹ V/m² that passed our other checks, our DFT code's and VASP's sizes differed by over a quarter at 3 of 36 sites of Pd and 12 of 55 of Pt.", "At Hf, Pd1, Pd2 and Pd3, a coarser mesh of k-points may change the gradient by up to a quarter, or by 0.04 × 10²¹ V/m² where it is small.", "The remaining notes are on the crystal's structure and ground state.", "Learned potentials relaxed some other structures of this formula and put them higher, and DFT didn't calculate them, so one may still be lower."]}, "run_times": {"this_property": ["Our DFT code, r²SCAN single point with electric field gradients (8 atoms, 3,150 k-points): 17 s on 16 vCPUs (AMD EPYC).", "Our DFT code, r²SCAN single point with electric field gradients (8 atoms, 1,536 k-points): 36 s on 4 vCPUs (AMD EPYC).", "Our DFT code, r²SCAN single point (8 atoms, 810 k-points): 30 s on 4 vCPUs (AMD EPYC).", "Together these used 8.9 vCPU-minutes."]}}